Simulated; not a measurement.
{"formula": "La3CuAl3Sn2", "space_group": "P-62m", "property": "optical response and colour of a metal", "method": {"name": "r²SCAN", "program": "dft", "known_error": "In our tests on 21 metals, its reflectance near 633 nm missed the measured one by 4 percentage points in the median, but by 19 to 28 in copper, TiN and AuAl₂, and in an earlier test by 38 in VN."}, "notes": ["The spectrum is that of independent particles, without local fields or spin–orbit coupling. The free electrons' damping isn't calculated, but taken as 0.1 eV. The transitions between bands are smeared by 0.1 eV, and their lifetimes, which would smooth peaks and dips, are left out.", "A reflectance is a flat surface's at normal incidence, and the colour is that of its mirror reflection in daylight. They and ε are means over polarisations. The film is free-standing and has that mean ε, and the sunlight is AM1.5G. The sphere is far smaller than the wavelength, and a value for a range is a mean over photon energy.", "r²SCAN misplaces the f levels of La, so the transitions from or to them are unreliable.", "The lowest plasmon is taken as the first energy at which ε₁ rises through zero with an ε₂ under 2, or under 5 if that zero is sharp. The strongest peak of energy loss can lie far higher. Over 8 eV ε₁ often grazes zero, so the plasmon can be many eV wide, and another zero could have counted. Its energy hasn't been tested against measurement."], "values": {"unscreened_plasma_energy_of_free_electrons_eV": 2.94, "least_unscreened_plasma_energy_over_polarisations_eV": 2.6, "polarisation_of_plasmon_and_onset": "across c", "lowest_plasmon_eV": 12.97, "interband_onset_eV": null, "reflectance_percent": {"450 nm": 53, "550 nm": 58, "633 nm": 57, "650 nm": 57}, "permittivity_at_633_nm": {"ε1": 1.3, "ε2": 27}, "interband_ε2": {"0.5 eV": 23, "0.75 eV": 16, "1 eV": 25, "1.25 eV": 38, "1.5 eV": 31, "2 eV": 26, "3 eV": 16, "5 eV": 6.8}, "colour_CIELAB": {"L*": 80, "a*": -1, "b*": 3, "C*": 3}, "sunlight_absorbed_by_an_opaque_piece_percent": 44, "daylight_through_a_10_nm_film_percent": 19, "width_of_hyperbolic_range_eV": 0.0, "absorption_of_a_small_sphere_in_water_um2_per_um3": {"400 to 700 nm": 13, "700 to 1350 nm": 3.6}, "mean_interband_ε2_from_800_to_2500_nm": 26}, "structure": {"cell": {"a": 7.591, "c": 4.5}, "sites": [["La", "3f", 0.3873, 0, 0], ["Cu", "1a", 0, 0, 0], ["Al", "3g", 0.7858, 0, 0.5], ["Sn", "2d", "1/3", "2/3", 0.5]], "relaxed_in": "r²SCAN", "starting_structure": "a guess, made by putting other elements into a known structure and scaling its cell"}, "ground_state": {"method": "r²SCAN", "program": "dft", "energy_above_hull_meV_per_atom": 93, "magnetic_order": "none"}, "notes_on_the_results": {"notes": ["The free electrons' plasma energy is 2.94 eV (3.1 across c and 2.6 along c). The plasmon is given for light polarised across c, where the crystal conducts best. That polarisation's ε₁ first rises through zero at 0.63 eV, but with an ε₂ of 24 that is too damped to count as a plasmon. The lowest zero that is sharp, or has little loss, is the plasmon at 12.97 eV.", "Up to 8 eV, the mean ε₂ of the transitions between bands has a local peak of 38 at 1.3 eV. For light polarised across c, the ε₂ of the transitions between bands is already over 1 at 0.3 eV, the lowest energy that is looked at, so no onset is given. A clear window, in which it stays under 1 just above the plasmon, is looked for only where the plasmon lies under 5 eV.", "At 633 nm, depending on the polarisation, it reflects 60% across c and 50% along c, a contrast of 9 points by the unrounded values.", "The absorption of a small sphere of it in water has no strong, clear peak between 0.5 and 5 eV, but rises to 79 μm² per μm³ by 5 eV. The sphere's plasmon needs ε₁ near −3.5 and a small ε₂.", "From 2.03 eV to 3.12 eV, ε₁ is negative for one polarisation and positive for another, and that is the widest of several such stretches. But to count as hyperbolic it has to be larger in size than ε₂ in both, and no such range is 0.05 eV wide. Within that stretch it comes nearest at 2.84 eV, where ε is −5.2 + 16i across c and 5.2 + 16i along c."]}, "run_times": {"this_property": ["r²SCAN single point with independent-particle optics (9 atoms, 360 k-points, 145 bands, k·p interpolation between the k-points): 98 s on 4 vCPUs (AMD EPYC)."]}}